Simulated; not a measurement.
{"formula": "PdIn6", "space_group": "P4/mmm", "property": "plasma frequency and Fermi velocity", "method": {"name": "r²SCAN", "program": "The DFT code and BoltzTraP2 26.3.1", "known_error": "In our tests on 28 metals, its plasma frequencies missed the measured ones by 13% in the median and were mostly too high, most of all in the magnets Fe and FeSn, at 1.7 and 2.6 times the measured."}, "notes": ["BoltzTraP2 interpolated the bands from 780 irreducible k-points. The sums over the Fermi surface are at 300 K, without spin–orbit coupling. The plasma frequency is Drude's, unscreened. All electrons are taken to have one mean free path λ, which isn't calculated. Correlations that make electrons heavier are left out."], "values": {"plasma_frequency_eV": 7.5, "rms_fermi_velocity_1e5_m_per_s": 10.9, "resistivity_times_mean_free_path_1e-16_ohm_m2": 10.0, "lowest_plasma_frequency_eV": 6.93, "highest_plasma_frequency_eV": 7.77, "resistivity_times_mean_free_path_along_best_axis_1e-16_ohm_m2": 9.51, "resistivity_times_mean_free_path_along_worst_axis_1e-16_ohm_m2": 11.2}, "structure": {"cell": {"a": 4.501, "c": 8.479}, "sites": [["Pd", "1a", 0, 0, 0], ["In", "1b", 0, 0, 0.5], ["In", "1d", 0.5, 0.5, 0.5], ["In", "4i", 0, 0.5, 0.1943]], "relaxed_in": "r²SCAN", "starting_structure": "a calculated one from the Alexandria database"}, "ground_state": {"method": "r²SCAN", "program": "dft", "energy_above_hull_meV_per_atom": 73, "magnetic_order": "none"}, "notes_on_the_results": {"notes": ["The plasma frequency is 7.77 eV in the ab plane and 6.93 along c, with a root mean square of 7.50. On their own k-mesh, these sums have 0.45 states per eV and atom at the Fermi level.", "The resistivity times λ is 9.51 × 10⁻¹⁶ Ω m² in the ab plane and 11.2 along c, with a harmonic mean of 10.0."]}, "run_times": {"this_property": ["r²SCAN single point with band energies, 2 runs (7 atoms, 294 k-points): 12 s (bands at 54 k-points) and 16 s (bands at 126 k-points) on 4 vCPUs (AMD EPYC).", "r²SCAN single point with band energies, 5 runs (7 atoms, 294 k-points): from 11 s (bands at 300 k-points) to 18 s (bands at 780 k-points) on 16 vCPUs (AMD EPYC), summing to 65 s.", "BoltzTraP2, band interpolation and Boltzmann transport, 4 runs (7 atoms, 8 bands): from 9 s (126 irreducible k-points) to 17 s (780 irreducible k-points) on 4 vCPUs (AMD EPYC), summing to 54 s.", "Together these used 23 vCPU-minutes."]}}